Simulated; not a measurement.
{"material": "amorphous Nb₀.₇B₀.₃O₂.₂ on GaN", "family": "amorphous insulators on GaN and silicon carbide", "design": {"channel": "GaN", "host": "Nb", "guest": "B", "share": 0.3, "nitrogen": 0}, "what": "one cell of amorphous Nb₀.₇B₀.₃O₂.₂", "formula": "Nb24B10O75", "method": "Quenched from the melt with the learned potential PET-MAD, which also gave the vibrations, and relaxed with its cell in r²SCAN (our DFT code). The gap with vibrations is from one snapshot, so its difference from the gap at rest is noisy. A gap is at Γ. It passes over one filled level for every 20 anions, and up to as many empty ones that are spread over fewer than ten atoms. The number of empty levels that are passed over is 0 in r²SCAN, 0 in HSE06, and in dielectric-dependent PBE0 0 at rest and 1 in the snapshot. So those four gaps may not all end on the same level. With no empty level passed over in each, and the same filled ones, the gaps would be 3.48, 4.52, 5.49 and 5.07 eV. Our DFT code is version 0.2.0, and VASP is version 6.6.1, in our patched build r10. PET-MAD gives forces in two ways, as the gradient of its energy and by a quicker direct prediction, which needn't agree with it. This cell was quenched with the gradient, and the glasses in the method's own check against measurements with the direct forces. The optical permittivity is from r²SCAN in VASP.", "check_against_measurements": {"summary": "Barriers for holes were compared with 18 photoemission values from three groups, mostly of simple oxides on GaN. A change of insulator within one group's values was 0.63 eV off, against 1.03 eV for predicting no change, but among the metal oxides alone it was hardly better than predicting no change. Barriers for electrons failed the same check (1.6 eV off, no better than no change), and oxynitrides, the interface's own dipole and the other properties are unchecked.", "properties": {"barrier for holes": {"bar": "missed, with an error in a change of 0.63 eV, where 0.5 was allowed and predicting no change gives 1.03", "least_change_taken_as_resolved": "0.65 eV"}}, "failed": {"barrier for electrons": "an error in a change of 1.63 eV, against a bar of 0.50 and 1.60 for predicting no change"}}, "known_limit": "Against 12 measured cases on GaN and SiC, ten of this method's conduction edges were within about 0.8 eV, as often high as low. MgO's was about 3 eV too low, and that of an oxide of Al and Ti 1.5 eV too high. So a change in the barrier for electrons between insulators was no better than predicting none.", "caveats": ["By our own rule, a cell is partly crystallised if its cations' strongest Bragg peak is over half a perfect crystal's. Glassy ones have 0.15 to 0.4 of it, and some lie between.", "The hybrid's gaps of these glasses can miss those of real films by about 2 eV either way. Silica's is 9.9 eV against a measured 8.9 (Afanas'ev and Stesmans, 2000), and MgO's barriers on GaN are 2.3 eV for holes and 0.1 for electrons, against a measured 1.2 and 2.8 (Supardan and colleagues, 2019)."], "quench_ps": 14.1, "partly_crystallised": false, "density_g_cm3": 3.373, "optical_permittivity_zz": 3.668, "gap_ev": {"r2scan": 3.479, "hse06": 4.521, "dielectric_dependent_pbe0": 5.494, "dielectric_dependent_pbe0_with_vibrations": 5.253}, "cations": {"B": {"anions_around": 3.0, "median_bond_angstrom": 1.364}, "Nb": {"anions_around": 5.25, "median_bond_angstrom": 1.93}}, "largest_force_left_ev_angstrom": 0.049, "structure_from_learned_potential": {"lattice_angstrom": [[12.032, 0.0, 0.0], [0.0, 12.032, 0.0], [0.0, 0.0, 12.032]], "sites_fractional": [["B", 0.9552, 0.3819, 0.6306], ["O", 0.6852, 0.5286, 0.7724], ["O", 0.6338, 0.5337, 0.4912], ["O", 0.9587, 0.2546, 0.3264], ["Nb", 0.8997, 0.846, 0.3153], ["O", 0.0974, 0.1249, 0.1318], ["O", 0.224, 0.8633, 0.4832], ["Nb", 0.362, 0.5868, 0.1607], ["O", 0.3415, 0.5501, 0.3386], ["O", 0.4552, 0.1318, 0.4604], ["O", 0.9997, 0.9508, 0.3977], ["O", 0.4647, 0.2283, 0.6701], ["O", 0.6194, 0.0223, 0.0527], ["Nb", 0.2926, 0.5732, 0.8449], ["O", 0.2704, 0.431, 0.818], ["Nb", 0.1684, 0.8138, 0.1491], ["O", 0.3036, 0.2222, 0.83], ["Nb", 0.614, 0.6355, 0.8562], ["O", 0.9641, 0.2931, 0.06], ["O", 0.2373, 0.6377, 0.4887], ["O", 0.3784, 0.1038, 0.1083], ["O", 0.6126, 0.5233, 0.9883], ["O", 0.7119, 0.1172, 0.9053], ["O", 0.3259, 0.5945, 0.012], ["Nb", 0.2909, 0.3707, 0.3139], ["O", 0.1135, 0.7325, 0.0387], ["Nb", 0.1664, 0.986, 0.7477], ["O", 0.9419, 0.7939, 0.9255], ["O", 0.8359, 0.4046, 0.6323], ["O", 0.4657, 0.6148, 0.8464], ["O", 0.0428, 0.8298, 0.2356], ["O", 0.7009, 0.7208, 0.9752], ["Nb", 0.6841, 0.4042, 0.0413], ["Nb", 0.5835, 0.159, 0.3869], ["O", 0.0161, 0.3575, 0.721], ["B", 0.5899, 0.6599, 0.2516], ["B", 0.327, 0.6243, 0.4237], ["O", 0.2277, 0.9431, 0.0899], ["O", 0.2795, 0.7159, 0.2068], ["O", 0.4888, 0.14, 0.9203], ["O", 0.6208, 0.7673, 0.7615], ["B", 0.9984, 0.8974, 0.9362], ["O", 0.8299, 0.4563, 0.3905], ["O", 0.2181, 0.9952, 0.3027], ["Nb", 0.2345, 0.0844, 0.1817], ["B", 0.0342, 0.36, 0.0038], ["O", 0.9779, 0.4975, 0.2458], ["O", 0.3657, 0.329, 0.4407], ["O", 0.6966, 0.6298, 0.2444], ["B", 0.5532, 0.2913, 0.6951], ["B", 0.6986, 0.0259, 0.9714], ["O", 0.7055, 0.9375, 0.5952], ["Nb", 0.5211, 0.1436, 0.0731], ["O", 0.8918, 0.6547, 0.0936], ["O", 0.0936, 0.0028, 0.605], ["Nb", 0.1383, 0.9861, 0.456], ["O", 0.1428, 0.6165, 0.8614], ["O", 0.2995, 0.9968, 0.8376], ["O", 0.8933, 0.6957, 0.3365], ["O", 0.7902, 0.8923, 0.4197], ["Nb", 0.713, 0.4163, 0.4896], ["Nb", 0.159, 0.2898, 0.7814], ["O", 0.4111, 0.7005, 0.4601], ["O", 0.8354, 0.1122, 0.1362], ["O", 0.5873, 0.3198, 0.8014], ["O", 0.6361, 0.3309, 0.6222], ["O", 0.9989, 0.3845, 0.5277], ["Nb", 0.7369, 0.3684, 0.7643], ["Nb", 0.569, 0.8744, 0.6573], ["O", 0.513, 0.6181, 0.1752], ["O", 0.2332, 0.2981, 0.6322], ["O", 0.7599, 0.9333, 0.9544], ["O", 0.5611, 0.8225, 0.499], ["O", 0.271, 0.229, 0.251], ["Nb", 0.9871, 0.3871, 0.3691], ["O", 0.1175, 0.1425, 0.7712], ["B", 0.5115, 0.7514, 0.4296], ["B", 0.7281, 0.9593, 0.4869], ["O", 0.6392, 0.3059, 0.3986], ["Nb", 0.3997, 0.1101, 0.7923], ["O", 0.1074, 0.3161, 0.9289], ["Nb", 0.8158, 0.807, 0.0274], ["O", 0.3431, 0.4318, 0.1721], ["O", 0.9086, 0.132, 0.9002], ["O", 0.064, 0.9321, 0.8521], ["O", 0.5533, 0.7357, 0.3261], ["Nb", 0.0107, 0.6132, 0.952], ["O", 0.5221, 0.0003, 0.7295], ["O", 0.7743, 0.4464, 0.1561], ["Nb", 0.317, 0.2021, 0.546], ["O", 0.9071, 0.5835, 0.8576], ["O", 0.4163, 0.8224, 0.6483], ["O", 0.7755, 0.3717, 0.9203], ["O", 0.5795, 0.2927, 0.0779], ["O", 0.5564, 0.1363, 0.2399], ["O", 0.9751, 0.9552, 0.0291], ["O", 0.798, 0.222, 0.7648], ["B", 0.8088, 0.1539, 0.8554], ["O", 0.1491, 0.4043, 0.3513], ["O", 0.1949, 0.8344, 0.6961], ["Nb", 0.2868, 0.7547, 0.5986], ["O", 0.3082, 0.079, 0.6479], ["O", 0.6886, 0.057, 0.4396], ["O", 0.0356, 0.4738, 0.019], ["Nb", 0.9517, 0.1297, 0.0557], ["O", 0.2044, 0.1393, 0.4628], ["O", 0.8143, 0.854, 0.1795], ["Nb", 0.8498, 0.5778, 0.2249], ["O", 0.3008, 0.6336, 0.7009]]}, "structure_after_r2scan": {"lattice_angstrom": [[12.238, -0.39, -0.241], [-0.39, 11.724, -0.081], [-0.241, -0.081, 12.159]], "sites_fractional": [["B", 0.9784, 0.39, 0.6214], ["O", 0.7014, 0.5551, 0.7846], ["O", 0.6657, 0.554, 0.5334], ["O", 0.9101, 0.2613, 0.3352], ["Nb", 0.8828, 0.8542, 0.3152], ["O", 0.1346, 0.1109, 0.0879], ["O", 0.22, 0.8485, 0.4764], ["Nb", 0.3415, 0.5934, 0.1491], ["O", 0.3367, 0.5424, 0.3266], ["O", 0.4488, 0.1581, 0.4551], ["O", 0.9955, 0.9453, 0.4056], ["O", 0.513, 0.2428, 0.7212], ["O", 0.6452, 0.0431, 0.0732], ["Nb", 0.3002, 0.5755, 0.8356], ["O", 0.2706, 0.4271, 0.8296], ["Nb", 0.1419, 0.7977, 0.1555], ["O", 0.3138, 0.2174, 0.8266], ["Nb", 0.6103, 0.6481, 0.8509], ["O", 0.9885, 0.2834, 0.0659], ["O", 0.2334, 0.6153, 0.4756], ["O", 0.3948, 0.0582, 0.1273], ["O", 0.5975, 0.5336, 0.9834], ["O", 0.7327, 0.141, 0.9285], ["O", 0.3168, 0.6174, 0.0014], ["Nb", 0.2718, 0.3694, 0.2964], ["O", 0.0799, 0.6992, 0.0499], ["Nb", 0.1638, 0.9613, 0.7501], ["O", 0.9287, 0.7579, 0.914], ["O", 0.8693, 0.4181, 0.6383], ["O", 0.4587, 0.6097, 0.8331], ["O", 0.0218, 0.8309, 0.2332], ["O", 0.6903, 0.7365, 0.9647], ["Nb", 0.6643, 0.4075, 0.0194], ["Nb", 0.5812, 0.1763, 0.3945], ["O", 0.0437, 0.3525, 0.7047], ["B", 0.5692, 0.6632, 0.2564], ["B", 0.3208, 0.6144, 0.4125], ["O", 0.2161, 0.9139, 0.0871], ["O", 0.2526, 0.7037, 0.2123], ["O", 0.4842, 0.1079, 0.9293], ["O", 0.6119, 0.7712, 0.7482], ["B", 0.9931, 0.862, 0.9267], ["O", 0.8272, 0.4712, 0.4022], ["O", 0.2087, 0.9795, 0.2953], ["Nb", 0.2502, 0.0652, 0.1765], ["B", 0.0473, 0.3509, 0.9968], ["O", 0.9474, 0.5004, 0.2401], ["O", 0.3414, 0.3434, 0.4308], ["O", 0.6669, 0.6193, 0.2624], ["B", 0.6015, 0.3127, 0.7451], ["B", 0.7156, 0.0419, 0.9878], ["O", 0.7014, 0.9353, 0.5882], ["Nb", 0.5254, 0.1338, 0.0804], ["O", 0.8415, 0.6572, 0.1072], ["O", 0.1121, 0.9887, 0.6007], ["Nb", 0.1392, 0.9743, 0.4516], ["O", 0.1434, 0.6241, 0.848], ["O", 0.3008, 0.9881, 0.8121], ["O", 0.8675, 0.704, 0.338], ["O", 0.7776, 0.9089, 0.4105], ["Nb", 0.7346, 0.4337, 0.5209], ["Nb", 0.1671, 0.2794, 0.777], ["O", 0.3998, 0.7022, 0.4499], ["O", 0.8963, 0.0827, 0.1574], ["O", 0.6374, 0.3481, 0.8496], ["O", 0.676, 0.3558, 0.6694], ["O", 0.0115, 0.3996, 0.5169], ["Nb", 0.794, 0.415, 0.7953], ["Nb", 0.5615, 0.8797, 0.6465], ["O", 0.4913, 0.6292, 0.1734], ["O", 0.2437, 0.2985, 0.634], ["O", 0.7627, 0.9447, 0.9649], ["O", 0.5273, 0.86, 0.4843], ["O", 0.2799, 0.2169, 0.2394], ["Nb", 0.9711, 0.3938, 0.3618], ["O", 0.126, 0.1253, 0.7663], ["B", 0.492, 0.7702, 0.4199], ["B", 0.7175, 0.9669, 0.4825], ["O", 0.6409, 0.3207, 0.438], ["Nb", 0.4156, 0.121, 0.7848], ["O", 0.1087, 0.3031, 0.9195], ["Nb", 0.8176, 0.81, 0.0314], ["O", 0.3059, 0.4358, 0.1515], ["O", 0.9201, 0.1163, 0.9025], ["O", 0.0661, 0.8989, 0.8537], ["O", 0.5431, 0.7482, 0.3264], ["Nb", 0.0204, 0.601, 0.9232], ["O", 0.5261, 0.0028, 0.7229], ["O", 0.7312, 0.4376, 0.1598], ["Nb", 0.3094, 0.2114, 0.5311], ["O", 0.918, 0.5321, 0.8216], ["O", 0.4099, 0.808, 0.6463], ["O", 0.8033, 0.419, 0.9548], ["O", 0.5554, 0.2903, 0.06], ["O", 0.5605, 0.1663, 0.2449], ["O", 0.9694, 0.9198, 0.0197], ["O", 0.8336, 0.2599, 0.8048], ["B", 0.8289, 0.1707, 0.8756], ["O", 0.1281, 0.3815, 0.3172], ["O", 0.1887, 0.8128, 0.6856], ["Nb", 0.28, 0.7409, 0.588], ["O", 0.3441, 0.1005, 0.633], ["O", 0.6741, 0.0663, 0.4446], ["O", 0.0451, 0.4689, 0.0023], ["Nb", 0.9813, 0.1165, 0.0524], ["O", 0.195, 0.1358, 0.4517], ["O", 0.8032, 0.8635, 0.1753], ["Nb", 0.8129, 0.5683, 0.2298], ["O", 0.283, 0.6137, 0.6884]]}, "run_times": ["r²SCAN and HSE06 on the channel's crystal in our DFT code (4 atoms): 11 s on 16 vCPUs (Intel Xeon).", "melt and quench of the insulator on the channel with PET-MAD, 10 runs (286 atoms): 765 to 1,437 s each on 16 vCPUs (AMD EPYC, Intel Xeon).", "r²SCAN relaxation of the stack in our DFT code, 10 runs (376 atoms): 682 to 1,207 s each on 16 vCPUs (Intel Xeon).", "melt, quench and vibrations of the glass with PET-MAD, on its energy's gradient, 6 runs (109 atoms): 3,939 to 4,280 s each on 4 vCPUs (AMD EPYC).", "r²SCAN relaxation of the glass in our DFT code, 6 runs (109 atoms): 266 to 887 s each on 16 vCPUs (AMD EPYC, Intel Xeon).", "levels of the glass in our DFT code, once with HSE06 and twice with dielectric-dependent PBE0, 6 runs (109 atoms): 284 to 439 s each on 16 vCPUs (AMD EPYC)."]}